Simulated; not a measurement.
{"formula": "NaLi2Mn(CO3)(PO4)", "space_group": "P-1", "property": "band gap", "method": {"name": "HSE06, without phonons or spin–orbit coupling", "program": "dft"}, "notes": ["Whether the gap is direct is judged in the zone of the magnetic cell, which is twice as large as the crystal's primitive cell and folds its bands.", "Excitations within a partly filled d shell can absorb light far below this gap.", "The remaining notes are on the crystal's structure and ground state.", "r²SCAN+U can choose the wrong magnetic order, or give one to a crystal that really has none."], "structure": {"cell": {"a": 5.015, "b": 6.693, "c": 8.78, "alpha": 101.2, "beta": 91.25, "gamma": 91.98}, "sites": [["Na", "2i", 0.2349, 0.4559, 0.2218], ["Li", "2i", 0.1797, 0.1371, 0.8974], ["Li", "2i", 0.2977, 0.9057, 0.3049], ["Mn", "2i", 0.2895, 0.7728, 0.6433], ["C", "2i", 0.2865, 0.7792, 0.9784], ["P", "2i", 0.2093, 0.2596, 0.5795], ["O", "2i", 0.0997, 0.7384, 0.4233], ["O", "2i", 0.1286, 0.8244, 0.8703], ["O", "2i", 0.1786, 0.7547, 0.1056], ["O", "2i", 0.2953, 0.1967, 0.4087], ["O", "2i", 0.3045, 0.1041, 0.6767], ["O", "2i", 0.3276, 0.4687, 0.6561], ["O", "2i", 0.4656, 0.2357, 0.0436]], "relaxed_in": "r²SCAN+U (U = 1.7 eV on Mn)", "starting_structure": "a calculated one from the Alexandria database"}, "values": {"band_gap_eV": 5.33, "gap_type": "indirect", "least_direct_gap_eV": 5.4, "sizes_of_the_largest_moments_within_atomic_spheres_μB": {"Mn": 4.17}}, "ground_state": {"method": "r²SCAN+U", "program": "dft", "energy_above_hull_meV_per_atom": 22, "band_gap_eV": 4.27, "magnetic_order": "antiferromagnetic"}, "notes_on_the_results": {"on_the_method": {"known_error": "We have no test on such salts of divalent manganese, and in our tests on ten ionic halides without moments, to which it gave 4 to 6 eV, HSE06 was 1.1 to 2.6 eV narrower than the measured band gap."}}, "run_times": {"this_property": ["HSE06 single point with band energies (52 atoms, 12 k-points, bands at 6 k-points, spin-polarised): 95 s on 32 vCPUs (Intel Xeon)."]}}